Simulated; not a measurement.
{"formula": "ZrTi2Pd4P4", "space_group": "Pm", "property": "relaxed structure and formation energy", "method": {"name": "r²SCAN", "program": "dft", "known_error": "On compounds other than oxides and halides in our tests, it missed measured formation enthalpies by 0.06 eV per atom and volumes by 1.6% on average. Its competing phases and elements may have used any of our builds. Put on one zero, their energies agreed within 0.13 meV per atom in nine of ten, but about one magnetic run in fifty ended in another state."}, "notes": ["A learned potential took the relaxation's first steps, and DFT finished it. No distortion of lower symmetry was looked for, except any that an order of spins or orbitals brings, so the crystal may be unstable against one.", "The hull is built from a list of measured and predicted phases of these elements, in the same method. Most of those were relaxed by a learned potential and then loosely by DFT, which in a few left the potential's cell as it was.", "In our tests the cohesive energies of 22 transition metals missed by 0.4 eV per atom on average, and a compound carries its elements' errors in proportion.", "The states at the Fermi level are averaged over about 0.1 eV.", "A label such as Ti1 counts that element's sites, in the structure's order.", "Our list of phases has no other structure of this formula, so none was compared."], "values": {"formation_energy_eV_per_atom": -0.958, "energy_above_hull_meV_per_atom": 31, "cohesive_energy_eV_per_atom": 5.05, "band_gap_eV": 0.0, "states_at_fermi_level_per_eV_per_atom": 0.16, "unenhanced_sommerfeld_coefficient_mJ_per_K2_per_mol_of_atoms": 0.37, "density_g_per_cm3": 7.03, "volume_Å3_per_atom": 15.81, "magnetic_order": "none", "dimensions_of_bonding": 3, "is_polar": true, "nearest_neighbours_Å": {"Pd–P": 2.35, "Ti–P": 2.45, "Zr–P": 2.62}, "neighbours": {"Zr": "5 P (2 at 2.62, 1 at 2.69 and 2 at 2.80 Å), 6 Pd at 2.86 to 3.04 Å and 2 Ti at 3.33 Å", "Ti1": "5 P (1 at 2.60, 2 at 2.62 and 2 at 2.73 Å), 6 Pd (1 at 2.85, 4 at 2.89 and 1 at 3.09 Å), 2 Ti at 3.28 and 3.35 Å and 2 Zr at 3.33 Å", "Ti2": "5 P (1 at 2.45, 2 at 2.56 and 2 at 2.74 Å), 6 Pd (2 at 2.88, 2 at 2.91 and 2 at 2.98 Å) and 2 Ti at 3.28 and 3.35 Å", "Pd1": "4 P (1 at 2.38, 2 at 2.39 and 1 at 2.55 Å), 2 Pd at 2.79 Å, 4 Ti (2 at 2.89 and 2 at 2.91 Å) and 1 Zr at 3.04 Å [PdP₄ tetrahedron, angles 93 to 118°]", "Pd2": "4 P (1 at 2.35, 2 at 2.44 and 1 at 2.61 Å), 2 Pd at 2.78 Å, 1 Zr at 2.86 Å and 4 Ti (2 at 2.88 and 2 at 2.89 Å) [PdP₄ tetrahedron, uneven bonds, angles 95 to 116°]", "Pd3": "4 P (2 at 2.42, 1 at 2.44 and 1 at 2.74 Å), 2 Pd at 2.78 Å, 2 Ti at 2.85 and 2.98 Å and 2 Zr at 2.93 Å", "Pd4": "4 P (1 at 2.40, 2 at 2.47 and 1 at 2.51 Å), 2 Pd at 2.79 Å, 2 Zr at 2.90 Å and 2 Ti at 2.98 and 3.09 Å [PdP₄ tetrahedron, angles 95 to 121°]", "P1": "4 Pd (1 at 2.38, 2 at 2.42 and 1 at 2.61 Å) and 4 Ti (2 at 2.56 and 2 at 2.73 Å)", "P2": "4 Pd (1 at 2.35, 2 at 2.47 and 1 at 2.55 Å), 4 Ti (2 at 2.62 and 2 at 2.74 Å) and 1 Zr at 2.69 Å", "P3": "4 Pd (2 at 2.39, 1 at 2.44 and 1 at 2.51 Å), 1 Ti at 2.60 Å and 2 Zr at 2.62 Å", "P4": "4 Pd (1 at 2.40, 2 at 2.44 and 1 at 2.74 Å), 1 Ti at 2.45 Å and 2 Zr at 2.80 Å"}, "shortest_distances_of_other_pairs_Å": {"Zr–Zr": 3.74}, "lowest_mixture_of_other_formulas": [{"formula": "TiP", "space_group": "P6_3/mmc", "share_of_atoms": 0.364, "formation_energy_eV_per_atom": -1.314, "structure_is_from": "the Materials Project"}, {"formula": "Pd3P", "space_group": "Pnma", "share_of_atoms": 0.297, "formation_energy_eV_per_atom": -0.509, "structure_is_from": "the Materials Project"}, {"formula": "Zr5Pd9P7", "space_group": "Amm2", "share_of_atoms": 0.174, "formation_energy_eV_per_atom": -1.007, "structure_is_from": "the Materials Project"}, {"formula": "Zr3Pd4P3", "space_group": "Pnma", "share_of_atoms": 0.165, "formation_energy_eV_per_atom": -1.114, "structure_is_from": "the Materials Project"}], "energy_above_that_mixture_meV_per_atom": 31}, "structure": {"cell": {"a": 6.299, "b": 3.743, "c": 7.376, "beta": 90.88}, "sites": [["Zr", "1a", 0, 0, 0], ["Ti", "1b", 0.0747, 0.5, 0.3684], ["Ti", "1b", 0.5709, 0.5, 0.5079], ["Pd", "1a", 0.3908, 0, 0.2465], ["Pd", "1a", 0.8948, 0, 0.6219], ["Pd", "1b", 0.191, 0.5, 0.7435], ["Pd", "1b", 0.6782, 0.5, 0.116], ["P", "1a", 0.3007, 0, 0.5581], ["P", "1a", 0.7889, 0, 0.3145], ["P", "1b", 0.2823, 0.5, 0.0666], ["P", "1b", 0.7627, 0.5, 0.7993]], "relaxed_in": "r²SCAN", "before_relaxation": {"source": "a calculated one from the Open Quantum Materials Database", "space_group": "Pm", "cell": {"a": 6.306, "b": 3.76, "c": 7.427, "beta": 90.94}, "sites": [["Zr", "1a", 0, 0, 0], ["Ti", "1b", 0.0749, 0.5, 0.3674], ["Ti", "1b", 0.5711, 0.5, 0.5046], ["Pd", "1a", 0.3903, 0, 0.2457], ["Pd", "1a", 0.893, 0, 0.6221], ["Pd", "1b", 0.194, 0.5, 0.7426], ["Pd", "1b", 0.678, 0.5, 0.1146], ["P", "1a", 0.3002, 0, 0.5571], ["P", "1a", 0.7892, 0, 0.3137], ["P", "1b", 0.283, 0.5, 0.0656], ["P", "1b", 0.7604, 0.5, 0.798]]}}, "notes_on_the_results": {"notes": ["Through its 5 P, Zr shares edges with 2 Zr, 2 Ti and 6 Pd, and corners with 4 Ti and 8 Pd. Through its 5 P, Ti1 shares edges with 2 Zr, 4 Ti and 6 Pd, and corners with 4 Ti (Ti–P–Ti 139 to 140°) and 8 Pd. Through its 5 P, Ti2 shares edges with 4 Ti and 6 Pd, and corners with 4 Zr, 4 Ti (Ti–P–Ti 139 to 140°) and 8 Pd. Through their 4 P, Pd1 and Pd2 each share edges with 1 Zr, 4 Ti and 2 Pd, and corners with 3 Zr, 2 Ti and 8 Pd (Pd–P–Pd 100 to 130°). Through its 4 P, Pd3 shares edges with 2 Zr, 2 Ti and 2 Pd, and corners with 6 Ti and 8 Pd (Pd–P–Pd 101 to 128°). Through its 4 P, Pd4 shares edges with 2 Zr, 2 Ti and 2 Pd, and corners with 2 Zr, 6 Ti and 8 Pd (Pd–P–Pd 99 to 130°).", "The formation energy is relative to ω-Zr (lower in r²SCAN than its usual form), ω-Ti (lower in r²SCAN than its usual form), fcc Pd (ferromagnetic in r²SCAN, unlike the real metal; the moments lower that metal by about 10 meV per Pd atom) and black P (measured enthalpies usually start from red P or else from white P, which lies higher).", "No lower state came from starting with parallel spins.", "It has no gap, as the valence and conduction bands overlap, by at least 0.26 eV."]}, "run_times": {"relaxation_and_ground_state": ["The learned potential PET-MAD, first guess at the structure, which DFT may not use (11 atoms): 11 s on 4 vCPUs (Intel Xeon).", "r²SCAN single point, 2 runs (11 atoms): 21 s (48 k-points, spin-polarised) and 21 s (192 k-points, light settings) on 4 vCPUs (AMD EPYC).", "r²SCAN single point, 3 runs (11 atoms): from 12 s (192 k-points, spin-polarised, light settings) to 17 s (500 k-points) on 16 vCPUs (AMD EPYC), summing to 42 s.", "r²SCAN relaxation (11 atoms, 216 k-points, 5 steps): 18 s on 16 vCPUs (AMD EPYC).", "r²SCAN single point with band energies, 3 runs (11 atoms, 270 k-points): from 9 s (bands at 45 k-points) to 41 s (bands at 1,166 k-points) on 16 vCPUs (AMD EPYC), summing to 68 s.", "r²SCAN single point with band energies (11 atoms, 270 k-points, bands at 10 k-points): 26 s on 4 vCPUs (AMD EPYC).", "Together these used 39 vCPU-minutes."]}}